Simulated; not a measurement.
{"material": "amorphous Si₃₉Al₃₆B₂₅ oxide", "nominal_atomic_percent": {"Al": 13.36, "B": 9.28, "O": 62.89, "Si": 14.47}, "how_its_cells_were_made": "The learned potential PET-MAD-S 1.6 cooled 6 melts of about 98 atoms (starting temperature 4200 to 4500 K) at 110 to 120 K/ps, with its pressure corrected to DFT's, to 45% of their starting temperature, and then to 300 K in a few ps. VASP, in r²SCAN+rVV10 without spin, then relaxed each glass's atoms and volume at 0 K. Springs kept the hot anions from pairing. So fast a quench leaves more disorder than a real glass has, and the composition may really crystallise or unmix.", "caution": "Some of these results are doubtful; see the notes after them.", "cell": "Number 6 of 6. One cell's values scatter about the glass's.", "atoms_in_the_cell": {"Al": 13, "B": 9, "O": 63, "Si": 15}, "structure": {"method": "A learned potential's quench, last relaxed in r²SCAN+rVV10 by our DFT code.", "cubic_cell_side_angstrom": 11.073, "positions_angstrom": {"Al": [[10.92, 9.01, 7.81], [9.68, 6.44, 8.05], [9.08, 6.55, 2.53], [5.19, 0.66, 6.18], [4.89, 5.18, 11.04], [2.23, 10.96, 8.5], [4.48, 9.08, 1.9], [6.69, 1.52, 8.32], [6.44, 7.47, 2.78], [0.03, 10.33, 5.47], [4.93, 8.21, 4.93], [5.04, 9.43, 7.94], [4.58, 5.05, 4.2]], "B": [[8.74, 1.11, 9.81], [0.59, 5.96, 3.34], [0.03, 10.96, 1.6], [2.1, 5.25, 5.42], [0.32, 2.46, 1.72], [2.79, 5.23, 10.13], [7.02, 4.69, 1.85], [4.37, 1.32, 9.64], [9.16, 5.71, 10.85]], "O": [[0.22, 7.13, 8.02], [1.37, 3.27, 1.96], [8.32, 8.16, 2.87], [3.31, 0.63, 9.66], [1.1, 6.33, 2.1], [3.21, 9.78, 7.58], [7.43, 8.53, 10.29], [7.4, 5.9, 2.48], [3.76, 4.33, 10.0], [7.82, 0.41, 9.12], [1.34, 5.22, 6.61], [5.72, 7.99, 1.08], [7.84, 2.89, 8.38], [5.84, 4.61, 1.24], [7.95, 10.73, 3.04], [10.01, 9.04, 10.47], [5.83, 6.34, 10.17], [5.49, 8.93, 3.35], [9.84, 9.57, 4.6], [6.07, 10.95, 4.94], [7.95, 3.69, 1.82], [5.41, 6.65, 4.07], [3.09, 8.08, 1.93], [0.99, 9.67, 9.12], [6.15, 2.13, 6.55], [1.18, 1.1, 7.93], [5.42, 2.0, 9.57], [4.36, 10.59, 1.1], [0.8, 10.58, 0.51], [3.62, 2.1, 1.64], [3.39, 0.13, 3.39], [1.42, 5.39, 4.24], [8.87, 4.43, 10.59], [1.77, 5.51, 9.28], [8.09, 3.83, 5.93], [1.25, 7.94, 0.04], [5.8, 1.1, 2.61], [3.2, 8.51, 5.09], [9.61, 4.84, 7.66], [3.05, 6.06, 0.22], [4.99, 8.81, 9.57], [10.01, 2.28, 7.04], [9.5, 6.33, 0.89], [3.43, 5.22, 5.49], [5.45, 8.5, 6.55], [9.2, 8.3, 8.09], [10.25, 9.99, 2.08], [8.4, 1.8, 10.97], [9.07, 6.59, 9.72], [3.64, 4.52, 2.79], [1.16, 0.33, 4.83], [5.56, 0.04, 7.78], [5.81, 3.88, 4.53], [10.36, 3.07, 1.1], [10.35, 6.17, 3.6], [2.7, 7.31, 7.49], [2.59, 2.48, 4.1], [10.35, 10.67, 7.13], [7.58, 1.9, 4.33], [0.2, 1.13, 2.11], [10.08, 1.08, 9.42], [3.51, 0.86, 5.94], [0.97, 9.03, 6.39]], "Si": [[2.84, 3.15, 2.64], [2.59, 8.63, 6.54], [4.3, 0.73, 2.15], [1.59, 6.2, 7.84], [5.92, 7.9, 10.5], [6.87, 3.0, 5.31], [8.87, 3.45, 7.3], [2.63, 0.94, 4.6], [2.12, 7.11, 1.16], [8.85, 8.26, 9.72], [9.09, 9.63, 3.19], [10.66, 1.08, 7.9], [8.86, 3.17, 0.58], [6.83, 0.59, 3.74], [0.53, 9.29, 10.67]]}}, "density": {"method": "The volume that VASP's r²SCAN+rVV10 gave after the learned potential's quench.", "known_error": "It was 4% from the measured density (root mean square) in 45 oxide glasses and dense films.", "g_per_cm3": 2.3}, "thermal_conductivity": {"method": "Calculated by the harmonic theory of Allen and Feldman, in r²SCAN+rVV10 without spin, by our plane-wave PAW DFT code. That relaxed the cell's atoms again at its volume, to 0.003 eV/Å, and found its force constants by perturbation theory, at 500 eV and Γ. They were interpolated to 4×4×4 wavevectors, with the long-ranged forces of the Born charges. A mode's diffusivity sums its couplings to the others by the heat flux, and we gave that sum's delta function a Gaussian's standard deviation of 1.6 meV, which is four spacings of the lower half of the modes. The modes have Bose–Einstein statistics, and the structure is frozen at every temperature. Anharmonicity, the long free paths of sound waves, any electrons' heat and a film's interfaces are left out.", "known_error": "It usually reads low, and it failed its check on films. For about 55 bulk oxide glasses at room temperature, it gave a median 0.8 of the measured value, and 0.65 to 1.1 for eight in ten. About a quarter of those were measured as diffusivities, which we multiplied by our own heat capacities. For 19 oxide and nitride films the median was 0.8 too, but that range was 0.5 to 1.6, and it predicted the changes between one laboratory's films no better than assuming none. In–Zn and In–Ga–Zn oxides read 0.45 to 0.75, and no oxide of Hf or Zr could be checked. Other temperatures are nearly unchecked, and the cold values can be much lower still, as Si₃N₄'s was at 100 K.", "at_300_k_w_per_m_k": 0.778, "along_x_y_and_z_at_300_k_w_per_m_k": [0.929, 0.682, 0.724], "by_temperature_w_per_m_k": {"100 K": 0.372, "150 K": 0.522, "200 K": 0.632, "250 K": 0.715, "300 K": 0.778, "400 K": 0.865, "500 K": 0.92, "600 K": 0.956}}, "dielectric_response": {"method": "Perturbation theory in r²SCAN+rVV10 by our DFT code, on a shifted 2×2×2 mesh, with the ions' part from the harmonic modes at Γ. One soft mode can dominate that part in a cell.", "known_error": "These weren't themselves checked against measurements. In 356 oxide cells both constants were a median 2% above those of a method in VASP, whose static constant erred by about 25% against measured oxides. That one was 1.6 to 1.8 times too high for five of nine films with much La or Zr, and only 0.4 to 0.6 of the four highest measured constants, those of Nb₂O₅, SrTa₂O₆, LaLuO₃ and a bismuth borate.", "electronic_dielectric_constant": 2.27, "static_dielectric_constant": 4.51, "mean_born_charges_e": {"Al": 2.64, "B": 2.2, "O": -1.61, "Si": 3.15}}, "notes_on_the_results": {"caution": ["In this cell, as last relaxed in r²SCAN+rVV10 by our DFT code, boron has only two neighbours within 2 Å at 1 of 9 sites. The learned potential's fast quench often leaves such atoms, which a real glass needn't have. In r²SCAN+rVV10, cells with them typically have a harmonic mode at 1,800 to 2,100 cm⁻¹, which cells without them lack."]}, "run_times": ["r²SCAN+rVV10 relaxation, perturbation theory with a field and Allen–Feldman sums in our DFT code (100 atoms): 452 s on 16 vCPUs (AMD EPYC)."]}